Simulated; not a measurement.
{"formula": "Sr2FeGe2O7", "space_group": "P2_12_12", "property": "magnetic ground state among collinear orders", "method": {"name": "r²SCAN+U (U = 2.5 eV on Fe)", "program": "dft", "known_error": "On oxides and halides with a U in our tests, it told rightly whether a magnet has a net moment or is an antiferromagnet in 158 of 184, missed measured ordered moments by 0.3 μB on average, and gave an order to 10 of 11 that really have none. Its competing phases and elements may have used any of our builds. Put on one zero, their energies agreed within 0.13 meV per atom in nine of ten, but about one magnetic run in fifty ended in another state."}, "notes": ["The moments are spins alone, and a site's is that within a sphere whose radius is about 0.4 of its atom's shortest bond.", "A label such as O2 counts that element's sites, in the structure's order.", "In our tests on oxides, the gap in r²SCAN with a U missed measured ones by 0.5 eV on average, and was about as often too wide as too narrow.", "With a U, an order of the d orbitals can distort a crystal far more than it really does."], "caution": "Some of these results are doubtful; see the notes after them.", "values": {"magnetic_order": "antiferromagnetic", "kind_of_order_is_decided_in_this_method": true, "net_moment_μB_per_formula_unit": 0.0, "site_moments_μB": {"Fe": [3.32, -3.32], "O2": [0.04, -0.04], "O4": [0.04, -0.04]}, "list_of_orders": [{"order": "the ground state's order (spins opposed in none of the Fe–Fe pairs at 5.30 Å and all at 5.85 Å)", "energy_meV_per_magnetic_atom": -1.9}, {"order": "spins opposed in all of the Fe–Fe pairs at 5.30 Å and all at 5.85 Å", "energy_meV_per_magnetic_atom": -1.8}, {"order": "spins opposed in none of the Fe–Fe pairs at 5.30 Å and half at 5.85 Å", "energy_meV_per_magnetic_atom": -1.0}, {"order": "spins opposed in all of the Fe–Fe pairs at 5.30 Å and half at 5.85 Å", "energy_meV_per_magnetic_atom": -0.9}, {"order": "parallel spins", "energy_meV_per_magnetic_atom": 0}]}, "structure": {"cell": {"a": 8.206, "b": 8.336, "c": 5.297}, "sites": [["Sr", "4c", 0.1658, 0.3342, 0.0073], ["Fe", "2a", 0, 0, 0.5054], ["Ge", "4c", 0.1403, 0.6417, 0.5491], ["O", "2b", 0, 0.5, 0.683], ["O", "4c", 0.0764, 0.815, 0.709], ["O", "4c", 0.1369, 0.6376, 0.2239], ["O", "4c", 0.1803, 0.0867, 0.2942]], "relaxed_in": "r²SCAN+U (U = 2.5 eV on Fe)", "starting_structure": "a guess, made by putting other elements into a known structure and scaling its cell"}, "ground_state": {"method": "r²SCAN+U", "program": "dft", "energy_above_hull_meV_per_atom": 0}, "notes_on_the_results": {"notes": ["By their coarse meshes of k-points, the list's energies can be several meV off.", "The crystal's relaxation began in space group P-42_1m with 24 atoms in the primitive cell, and didn't keep that symmetry.", "The lowest calculated mixture of competing phases rests on the fitted energy of Fe, with which that metal's compounds are usually off by 0.1 eV for each of its atoms, and seldom by over 0.3. Alloys and other metal-rich compounds of Fe are left out in r²SCAN+U, and one of them might lower the mixture.", "Spins are parallel out to 5.30 Å, and opposed in all of the Fe–Fe pairs at 5.85 Å and in all at 7.85 Å. The spins form alternating (010) layers, 4.2 Å apart. In the usual tetragonal axes of the undistorted crystal, they are (100) layers.", "This is the lowest state found from seven collinear starts. The list's distances and energies, per Fe, are from rougher runs with fewer k-points, on the structure relaxed from parallel spins. With the full k-points, and relaxed only where that promised a gain, this state lies 1.8 meV per Fe below parallel spins. Relaxing this order promised next to no gain, so its structure is the one to which the parallel start relaxed. The list leaves out further states, from +0.1 up.", "The electrons with a U may settle in several states, and this is the lowest that a search found in this cell. The orbitals with a U have less symmetry than the starting structure, and the atoms were free to follow."]}}